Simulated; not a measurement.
{"formula": "Sr4CoO6", "space_group": "R-3c", "property": "electric field gradients and quadrupole couplings", "method": {"name": "r²SCAN+U (U = 2.3 eV on Co)", "program": "dft", "known_error": "In our tests on 74 crystals, none a known magnet or with a U, 83 quadrupole couplings lay typically 10% from the measured ones, but small ones can be far off, and in four salts with nearly degenerate d orbitals Fe's Mössbauer splittings were mostly 1.6 to 3 times too large."}, "notes": ["The gradients are for atoms at rest. Vzz is the tensor's principal value of largest size. A coupling is the size of eQVzz/h, for the isotope's tabulated quadrupole moment Q (Stone, IAEA, INDC(NDS)-0833, 2021). A site's number counts its element's sites in the structure's order.", "The gradients are those of the magnetic state, whose order, uneven filling of the orbitals or slight distortion can give a site a gradient or an asymmetry that the structure's symmetry forbids. Where it makes a site's atoms differ, the largest is given. An NQR line leaves out the hyperfine field of that order, which would split it.", "The remaining notes are on the crystal's structure and ground state.", "In our tests on oxides, the gap in r²SCAN with a U missed measured ones by 0.5 eV on average, and was about as often too wide as too narrow.", "r²SCAN+U can choose the wrong magnetic order, or give one to a crystal that really has none."], "caution": "The crystal's structure or ground state is in some doubt; see the notes after the results.", "structure": {"cell": {"a": 9.593, "c": 11.82}, "sites": [["Sr", "6a", 0, 0, 0.25], ["Sr", "18e", 0.3703, 0, 0.25], ["Co", "6b", 0, 0, 0], ["O", "36f", 0.0244, 0.1777, 0.4048]], "relaxed_in": "r²SCAN+U (U = 2.3 eV on Co)", "starting_structure": "a guess, made by putting other elements into another crystal's structure, and relaxing or resizing it with learned potentials"}, "values": {"sites": {"Sr1": {"Vzz_1e21_V_per_m2": -21.7, "asymmetry": 0.02, "isotope": "87Sr", "quadrupole_coupling_size_MHz": 160, "highest_NQR_line_MHz": 26.7}, "Sr2": {"Vzz_1e21_V_per_m2": -10.6, "asymmetry": 0.13, "isotope": "87Sr", "quadrupole_coupling_size_MHz": 78.4, "highest_NQR_line_MHz": 13.1}, "Co": {"Vzz_1e21_V_per_m2": 13.6, "asymmetry": 0.49, "Vzz_axis": "at 52° to its shortest bond (to O)", "isotope": "59Co", "quadrupole_coupling_size_MHz": 138, "highest_NQR_line_MHz": 28.8}, "O": {"Vzz_1e21_V_per_m2": 10.9, "asymmetry": 0.29, "isotope": "17O", "quadrupole_coupling_size_MHz": 6.75, "highest_NQR_line_MHz": 1.99}}}, "ground_state": {"method": "r²SCAN+U", "program": "dft", "energy_above_hull_meV_per_atom": 20, "magnetic_order": "ferromagnetic", "kind_of_order_is_decided_in_this_method": false}, "notes_on_the_results": {"notes": ["By Löwdin's projections, Co's d orbitals hold 7.11 electrons, and dxy + dx²−y² − (dxz + dyz)/2 − dz² is +0.46, with z along the axis of Vzz. These counts move charge from anions to cations, so they compare only between sites with like neighbours, and to about 0.03 electron. A positive imbalance makes Vzz more positive, but uneven p orbitals, which aren't counted, often outweigh it.", "The remaining notes are on the crystal's structure and ground state.", "The magnetic order is undecided, since the lowest states are too close to rank with confidence.", "The gap depends on the order: in r²SCAN+U and on the same k-points, another state, with opposed spins and no net moment, has a gap that is 0.12 eV wider.", "The electrons with a U may settle in several states, and this is the lowest that a search found in this cell."]}, "run_times": {"this_property": ["r²SCAN+U single point with electric field gradients (22 atoms, 128 k-points, spin-polarised): 44 s on 16 vCPUs (AMD EPYC).", "r²SCAN+U single point (22 atoms, 128 k-points, spin-polarised): 68 s on 16 vCPUs (AMD EPYC).", "Together these used 30 vCPU-minutes."]}}